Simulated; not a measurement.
{"property": "core-level binding energies and their shifts (XPS)", "molecule": "Ru(dmbd)(CO)3", "molecule_name": "tricarbonyl(2,3-dimethylbutadiene)ruthenium", "structure_from": "One conformer of a single free molecule, which r²SCAN+rVV10 in our DFT code relaxed from the learned potential OrbMol's. Some such vapours are largely dimers, and some of these compounds may never have been made.", "series": ["Core levels of compounds of Ru, as free molecules, changing the ligands"], "definition": "A binding energy is the energy that takes one electron out of that atom's core shell, with the other electrons relaxed and the nuclei held, as in the main line of an X-ray photoelectron spectrum (XPS). It counts from the vacuum level. A shift is this line less the other, so that a positive one is a higher binding energy. Its initial-state part is the change in the depth of the shell's Kohn–Sham level without a hole, and its final-state part is the rest, which is negative where the hole is better screened. Satellites, multiplets and vibrations are left out.", "method": "Plane-wave PAW DFT in VASP 6.6.1, in r²SCAN, HSE06, RPBE and PBEsol, all on that one structure, with a cutoff of 450 eV, real-space projectors, Gaussian smearing of 0.05 eV and a cube 17 Å wide, with the Coulomb kernel cut off. The PAW files are Ru, C, H and O. Each energy is the difference of two self-consistent total energies, with and without the hole (ΔSCF). The hole is spherical and has no spin, and the rest of the core is frozen. The runs have no spin. The electron leaves the molecule. With a hole the bands' fillings are held, with few or no empty bands, so VASP's warnings of too few bands and of their order are expected. The energy is minimised until a step gains under 3 meV, or for at most 40 steps (twice, if those still gain over 30), in PBEsol from the ground state's orbitals, and then in each other functional from the last one's. That aims at the state which grows out of the ground state, though where the hole pulls an empty level down, electrons can drift into it. Charges are Bader's, from critic2, and count the hole's own. They're only a rough guide to a shift, since a hole makes its atom's basin swell, and the border between two atoms of one element moves easily.", "scale": "The calculation gives only differences, so each functional is made to match one measured line of each element, which no shift depends on: Ru 3d5/2 at 280 eV from the Fermi level in ruthenium (as given by the X-Ray Data Booklet), with HSE06 made to match r²SCAN on RuCp2 gas instead; C 1s at 290.84 eV in CH4 gas (as given by Wang and Chong, 2025); O 1s at 539.9 eV in H2O gas (as given by Ozaki et al., 2016). ", "known_errors": "Our lab check was on free molecules. r²SCAN missed 90 measured shifts between two gases or two atoms of one by 0.14 eV on average, or 7% of their mean size (HSE06 by 0.16 eV, RPBE by 0.21 eV and PBEsol by 0.17 eV), and by 0.8 at most, and had the right sign in 86 of the 86 of 0.2 eV or more. That met our own marks. It didn't cover all of this molecule's elements. A transition metal's own line in a compound is less sure: r²SCAN missed 6 measured shifts of Ti, Cr, Fe and Co between gases by 0.45 eV on average, or 18% (HSE06 by 0.30 eV). The scale of Ru is set in a metallic crystal, and carries over to other materials less well. On such scales r²SCAN's binding energies of gases were off from measurements by -0.1 to +0.1 eV for Sn, -1.2 to -0.3 eV for Ti, -1.1 to -0.3 eV for Cr, +0.3 to +0.4 eV for Fe and +0.2 to +0.9 eV for Co (at most 0.3%), and no other element was tested. A distance between such a line and another element's has that error too, and shifts between like compounds should be surer. On the molecules by which we chose the PAW files, r²SCAN's shifts differed on average from those of all-electron PySCF, whose whole core relaxes, by 0.34 eV for Ru (5%; 3 molecules; 0.07 eV in the final-state part alone), 0.05 eV for C (1%; 10 molecules; 0.03 eV in the final-state part alone) and 0.03 eV for O (2%; 8 molecules; 0.05 eV in the final-state part alone). A line also depends on its structure: bonds 0.02 Å shorter moved one molecule's Hf 4f by 0.22 eV.", "lines": [{"line": "Ru 3d5/2", "atom": "Ru1", "which_is": "Ru bonded to 7 C", "atoms_like_it_with_itself": 1, "bond_lengths_ang": {"C": "1.91 to 2.21"}, "binding_energy_eV": {"r²SCAN": 287.4, "HSE06": 287.26, "RPBE": 287.21, "PBEsol": 287.22}, "shifts": [{"from": "free RuCp2's Ru bonded to 10 C", "eV": {"r²SCAN": 1.64, "HSE06": 1.49, "RPBE": 1.55, "PBEsol": 1.5}, "initial-state_part_in_r²SCAN_eV": 1.97, "final-state_part_in_r²SCAN_eV": -0.33}], "in_r²SCAN": {"bader_charge_without_and_with_the_hole_e": [0.74, 0.37]}}, {"line": "C 1s", "atom": "C2", "which_is": "C bonded to 2 H, C and Ru", "atoms_like_it_with_itself": 2, "bond_lengths_ang": {"H": [1.08, 1.08], "C": [1.44], "Ru": [2.2]}, "binding_energy_eV": {"r²SCAN": 289.83, "HSE06": 289.82, "RPBE": 289.76, "PBEsol": 289.96}, "shifts": [{"from": "free CH4's C bonded to 4 H", "eV": {"r²SCAN": -1.02, "HSE06": -1.02, "RPBE": -1.08, "PBEsol": -0.88}, "initial-state_part_in_r²SCAN_eV": 0.87, "final-state_part_in_r²SCAN_eV": -1.89}], "in_r²SCAN": {"bader_charge_without_and_with_the_hole_e": [-0.2, -1.19]}}, {"line": "C 1s", "atom": "C3", "which_is": "C bonded to 3 C and Ru", "atoms_like_it_with_itself": 2, "bond_lengths_ang": {"C": [1.43, 1.44, 1.5], "Ru": [2.21]}, "binding_energy_eV": {"r²SCAN": 291.02, "HSE06": 291.07, "RPBE": 290.89, "PBEsol": 291.14}, "shifts": [{"from": "free CH4's C bonded to 4 H", "eV": {"r²SCAN": 0.18, "HSE06": 0.23, "RPBE": 0.05, "PBEsol": 0.3}, "initial-state_part_in_r²SCAN_eV": 2.0, "final-state_part_in_r²SCAN_eV": -1.82}], "in_r²SCAN": {"bader_charge_without_and_with_the_hole_e": [-0.03, -1.2]}}, {"line": "C 1s", "atom": "C4", "which_is": "C bonded to 3 H and C", "atoms_like_it_with_itself": 2, "bond_lengths_ang": {"H": [1.09, 1.09, 1.09], "C": [1.5]}, "binding_energy_eV": {"r²SCAN": 290.92, "HSE06": 290.9, "RPBE": 290.82, "PBEsol": 290.91}, "shifts": [{"from": "free CH4's C bonded to 4 H", "eV": {"r²SCAN": 0.08, "HSE06": 0.06, "RPBE": -0.02, "PBEsol": 0.07}, "initial-state_part_in_r²SCAN_eV": 0.95, "final-state_part_in_r²SCAN_eV": -0.87}], "in_r²SCAN": {"bader_charge_without_and_with_the_hole_e": [0.1, -1.12]}}, {"line": "C 1s", "atom": "C5", "which_is": "C bonded to O and Ru", "atoms_like_it_with_itself": 3, "bond_lengths_ang": {"O": [1.15], "Ru": [1.91]}, "binding_energy_eV": {"r²SCAN": 293.0, "HSE06": 293.43, "RPBE": 292.69, "PBEsol": 292.99}, "shifts": [{"from": "free CH4's C bonded to 4 H", "eV": {"r²SCAN": 2.16, "HSE06": 2.59, "RPBE": 1.85, "PBEsol": 2.15}, "initial-state_part_in_r²SCAN_eV": 3.73, "final-state_part_in_r²SCAN_eV": -1.57}], "in_r²SCAN": {"bader_charge_without_and_with_the_hole_e": [0.98, 0.42]}}, {"line": "O 1s", "atom": "O6", "which_is": "O bonded to C", "atoms_like_it_with_itself": 3, "bond_lengths_ang": {"C": [1.15]}, "binding_energy_eV": {"r²SCAN": 539.18, "HSE06": 539.25, "RPBE": 538.99, "PBEsol": 539.19}, "shifts": [{"from": "free H2O's O bonded to 2 H", "eV": {"r²SCAN": -0.72, "HSE06": -0.65, "RPBE": -0.91, "PBEsol": -0.71}, "initial-state_part_in_r²SCAN_eV": 1.87, "final-state_part_in_r²SCAN_eV": -2.59}], "in_r²SCAN": {"bader_charge_without_and_with_the_hole_e": [-1.16, -0.68]}}], "agreement_of_the_functionals": {"shifts_whose_sign_they_agree_on": 4, "shifts_whose_sign_they_disagree_on": 0, "other_shifts_within_0.1_eV_of_zero_in_one_or_more": 2, "their_mean_span": "0.28 eV, or 29% of the shifts' mean size"}, "structure": {"about": "In Å. The atoms with lines are numbered.", "atoms": ["Ru1 0.00 0.00 0.00", "C2 -1.35 1.29 -1.16", "C3 -0.90 2.02 -0.01", "C4 -0.17 3.32 -0.16", "C5 1.05 -0.71 1.43", "O6 2.43 0.80 -1.67", "C -1.82 0.14 1.23", "C -1.15 1.41 1.26", "C -0.70 2.02 2.55", "H -1.88 -0.39 2.17", "H -2.68 0.00 0.59", "H -0.58 1.25 3.31", "H 0.24 2.56 2.46", "H -1.46 2.72 2.91", "H 0.61 3.46 0.60", "H -0.87 4.15 -0.07", "H 0.29 3.39 -1.14", "H -1.03 1.67 -2.13", "H -2.34 0.84 -1.17", "O 1.65 -1.12 2.32", "C 1.54 0.48 -1.03", "C -0.46 -1.64 -0.88", "O -0.79 -2.60 -1.41"]}, "run_times": ["the ground state of a molecule in VASP, in PBEsol and then RPBE and then r²SCAN and then HSE06 (23 atoms): 279 s on 16 vCPUs (AMD EPYC).", "a core hole of a molecule in VASP, in PBEsol and then RPBE and then r²SCAN and then HSE06, 6 runs (23 atoms): 201 to 266 s each on 16 vCPUs (AMD EPYC, Intel Xeon)."]}